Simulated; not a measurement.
{"formula": "HfAu2Zn8", "space_group": "Immm", "property": "orbital make-up of the electronic states", "method": {"name": "r²SCAN, with Löwdin's projections of the states", "program": "our DFT code", "known_error": "In our tests on 61 crystals, our DFT code and VASP agreed within 0.05 eV on a centre and 1 point on a share nine times in ten, but another choice of orbitals often changes a share by 10 to 60% of itself, and typically moves a centre by 0.1 eV, or by 0.3 for an early metal's d and 0.7 for a metal's p."}, "notes": ["Our DFT code projects the states on free atoms' orbitals, made orthogonal by Löwdin's method, and our own script averages over energy, so counts and shares are approximate.", "A shell's centre is the mean energy of the middle 80% of its filled states, over all its element's atoms, and its marks are the means around their 10% and 90% points. Its count includes its share of the bonds, so a formally empty shell has one too.", "In our tests against measurement (in arXiv:1505.05245 and arXiv:2007.11150), r²SCAN put the d states of Zn and Cd 1.6 to 3.2 eV too high.", "Energies are from the Fermi level, and states are counted down to −12 eV, or −17 for Hf 5d and Zn 3d. A shell may have gaps between its marks, so its centre is a mean and needn't be a level. Weight in a distant band can pull a mark far out, and the centre too.", "Densities of states are of both spins, and are converged to about 5%, except beside narrow peaks and in dips. Those at the Fermi level are averaged over about 0.1 eV, so beside a steep edge they take in its tail.", "These states are calculated without spin–orbit coupling, which would split Au 5d and Hf 5d."], "caution": "Some of these results are doubtful; see the notes after them.", "values": {"filled_shells": {"Hf 5d": {"electrons_per_atom": 4.1, "centre_eV": -2.42, "lower_mark_eV": -6.8, "upper_mark_eV": -0.3}, "Au 5d": {"electrons_per_atom": 9.7, "centre_eV": -5.23, "lower_mark_eV": -6.9, "upper_mark_eV": -3.9}, "Zn 3d": {"electrons_per_atom": 10.0, "centre_eV": -7.81, "lower_mark_eV": -8.4, "upper_mark_eV": -7.2}}, "states_at_the_fermi_level_per_eV_per_atom": 0.26, "mean_states_per_eV_per_atom_in_ranges_from_the_fermi_level": {"−1.5 to 0 eV": 0.32, "−0.3 to 0 eV": 0.29, "0 to 0.3 eV": 0.23, "0 to 1.5 eV": 0.32}, "shares_at_the_fermi_level_percent": {"Hf 5d": 34, "Au 5d": 6, "Zn 3d": 2, "the rest": 58}, "states_at_the_fermi_level_per_eV_per_atom_of_its_element": {"Hf 5d": 0.96, "Au 5d": 0.081, "Zn 3d": 0.007}}, "structure": {"cell": {"a": 4.432, "b": 7.247, "c": 10.941}, "sites": [["Hf", "2a", 0, 0, 0], ["Au", "4h", 0, 0.2169, 0.5], ["Zn", "4i", 0, 0, 0.2815], ["Zn", "4j", 0.5, 0, 0.1629], ["Zn", "8l", 0, 0.3221, 0.1333]], "relaxed_in": "r²SCAN", "starting_structure": "a calculated one from the Alexandria database"}, "ground_state": {"method": "r²SCAN", "program": "our DFT code", "energy_above_hull_meV_per_atom": 76, "magnetic_order": "none"}, "notes_on_the_results": {"notes": ["Within 1.5 eV of the Fermi level the density of states, per eV and atom and averaged over about 0.1 eV, is highest (0.50) at +1.45 eV. Within 1.5 eV of the Fermi level it is lowest (0.23) at +0.20 eV.", "The rest of the states lies in shells that aren't named, such as most elements' outer s, or in no orbital, as between the atoms. At the Fermi level it is so large that the named shells are a poor description. Most metals' empty p shells aren't projected on, so their neighbours' counts and shares take in part of that weight."]}, "run_times": {"this_property": ["Our DFT code, r²SCAN single point with density of states (11 atoms, 9×9×9 k-mesh, 17×17×17 k-mesh for the density of states): 55 s on 16 vCPUs (AMD EPYC)."]}}